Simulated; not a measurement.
{"formula": "GdPdP", "space_group": "P6_3/mmc", "property": "orbital make-up of the electronic states", "method": {"name": "r²SCAN, with Löwdin's projections of the states", "program": "our DFT code", "known_error": "In our tests on 61 crystals, our DFT code and VASP agreed within 0.05 eV on a centre and 1 point on a share nine times in ten, but another choice of orbitals often changes a share by 10 to 60% of itself, and typically moves a centre by 0.1 eV, or by 0.3 for an early metal's d and 0.7 for a metal's p."}, "notes": ["Our DFT code projects the states on free atoms' orbitals, made orthogonal by Löwdin's method, and our own script averages over energy, so counts and shares are approximate.", "A shell's centre is the mean energy of the middle 80% of its filled states, over all its element's atoms, and its marks are the means around their 10% and 90% points. Its count includes its share of the bonds, so a formally empty shell has one too.", "r²SCAN puts Gd's filled 4f states about 3 eV too high, and its empty ones too low.", "Energies are from the Fermi level, and states are counted down to −12 eV, or −17 for Gd 5d and P 3p. A shell may have gaps between its marks, so its centre is a mean and needn't be a level. Weight in a distant band can pull a mark far out, and the centre too.", "Densities of states are of both spins, and are converged to about 5%, except beside narrow peaks and in dips. Those at the Fermi level are averaged over about 0.1 eV, so beside a steep edge they take in its tail.", "The rest of the states lies in shells that aren't named, such as most elements' outer s, or in no orbital, as between the atoms. Most metals' empty p shells aren't projected on, so their neighbours' counts and shares take in part of that weight.", "The d shell of Gd is wide enough to take in part of the neighbours' states, so its weight in the filled states and at the Fermi level can be too high.", "These states are calculated without spin–orbit coupling, which would split Gd 4f.", "The remaining notes are on the crystal's structure and ground state.", "r²SCAN can choose the wrong magnetic order in a metal."], "caution": "The crystal's structure or ground state is in some doubt; see the notes after the results.", "structure": {"cell": {"a": 4.168, "c": 7.653}, "sites": [["Gd", "2a", 0, 0, 0], ["Pd", "2c", "1/3", "2/3", 0.25], ["P", "2d", "1/3", "2/3", 0.75]], "relaxed_in": "r²SCAN", "starting_structure": "a calculated one from the Materials Project"}, "values": {"filled_shells": {"Gd 5d": {"electrons_per_atom": 2.0, "centre_eV": -3.29, "lower_mark_eV": null, "upper_mark_eV": -0.9}, "Gd 4f": {"electrons_per_atom": 7.1, "centre_eV": -5.68, "lower_mark_eV": -5.8, "upper_mark_eV": -5.5}, "Pd 4d": {"electrons_per_atom": 9.2, "centre_eV": -3.93, "lower_mark_eV": -5.6, "upper_mark_eV": -2.0}, "P 3p": {"electrons_per_atom": 3.9, "centre_eV": -3.73, "lower_mark_eV": -6.0, "upper_mark_eV": -1.2}}, "states_at_the_fermi_level_per_eV_per_atom": 0.28, "mean_states_per_eV_per_atom_in_ranges_from_the_fermi_level": {"−1.5 to 0 eV": 0.43, "−0.3 to 0 eV": 0.2, "0 to 0.3 eV": 0.32, "0 to 1.5 eV": 1.51}, "shares_at_the_fermi_level_percent": {"Gd 5d": 61, "P 3p": 13, "Pd 4d": 11, "Gd 4f": 2, "the rest": 13}, "states_at_the_fermi_level_per_eV_per_atom_of_its_element": {"Gd 5d": 0.5, "Gd 4f": 0.02, "Pd 4d": 0.094, "P 3p": 0.1}}, "ground_state": {"method": "r²SCAN", "program": "our DFT code", "energy_above_hull_meV_per_atom": 0, "magnetic_order": "ferromagnetic"}, "notes_on_the_results": {"notes": ["Part of Gd 5d lies far down, among the s bands, which pull its lower mark down to −8.7 eV, so that isn't given as a value.", "Within 1.5 eV of the Fermi level the density of states, per eV and atom and averaged over about 0.1 eV, is highest (7.79) at +1.45 eV. Within 1.5 eV of the Fermi level it is lowest (0.15) at −0.35 eV.", "The remaining notes are on the crystal's structure and ground state.", "Learned potentials relaxed some other structures of this formula and put them higher, and DFT didn't calculate them, so one may still be lower."]}, "run_times": {"this_property": ["Our DFT code, r²SCAN single point with density of states (6 atoms, 500 k-points, 2,916-point k-mesh for the density of states, spin-polarised): 24 s on 16 vCPUs (AMD EPYC)."]}}